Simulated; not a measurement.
{"formula": "SrPaO2N", "space_group": "I4/mcm", "property": "effective masses", "method": {"name": "r²SCAN without spin–orbit coupling or phonons, as the bare bands' conductivity masses, averaged over each edge's carriers at 300 K", "program": "The DFT code and BoltzTraP2 26.3.1"}, "notes": ["A carrier's mass is the harmonic mean over directions.", "The distance to the next band is the least at one k-point, among the states within 0.1 eV of the edge.", "In reality an actinide's 5f bands are much changed by spin–orbit coupling and by correlation, which are left out, so the figures for any edge that is made of them are only a rough guide.", "Coordinates of k are in the reciprocal axes of the conventional cell.", "The remaining notes are on the crystal's structure and ground state.", "Few compounds of Pa have been made, so a missing competing phase is likelier than usual.", "Where empty 5f levels set the gap, that in r²SCAN can be far narrower than a hybrid functional's, and we haven't tested it against measurement.", "With spin–orbit coupling a gap in r²SCAN is usually too narrow, so it needn't be nearer the real one than the gap without."], "caution": "Some of these results are doubtful; see the notes after them.", "structure": {"cell": {"a": 6.062, "c": 8.697}, "sites": [["Sr", "4b", 0, 0.5, 0.25], ["Pa", "4c", 0, 0, 0], ["O", "8h", 0.1722, 0.6722, 0], ["N", "4a", 0, 0, 0.25]], "relaxed_in": "r²SCAN", "starting_structure": "a calculated one from the Alexandria database"}, "values": {"electron_mass_mₑ": 6.3, "electron_masses_by_direction_mₑ": {"in the ab plane": 5.0, "along c": 14}, "electron_density_of_states_mass_mₑ": 7.5, "effective_density_of_conduction_states_at_300_K_per_cm3": 5.1e+20, "conduction_bottom_at": "near k = (0, 0, 0.48)", "distance_to_the_next_conduction_band_eV": 0.06, "hole_mass_mₑ": 0.95, "hole_masses_by_direction_mₑ": {"in the ab plane": 4.0, "along c": 0.38}, "hole_density_of_states_mass_mₑ": 1.7, "effective_density_of_valence_states_at_300_K_per_cm3": 5.6e+19, "valence_top_at": "Γ", "distance_to_the_next_valence_band_eV": 1.16}, "ground_state": {"method": "r²SCAN", "program": "dft", "energy_above_hull_meV_per_atom": 25, "magnetic_order": "none"}, "notes_on_the_results": {"on_the_method": {"known_error": "We have no test on bands as narrow as its electrons', whose masses depend strongly on the functional, and whose real carriers often hop as small polarons."}}, "run_times": {"this_property": ["r²SCAN single point with band energies, 3 runs (10 atoms, 75 k-points): from 8 s (bands at 1 k-point) to 33 s (bands at 140 k-points) on 4 vCPUs (Intel Xeon), summing to 60 s.", "r²SCAN single point with band energies, 4 runs (10 atoms, 75 k-points): from 6 s (bands at 320 k-points) to 12 s (bands at 252 k-points) on 16 vCPUs, summing to 35 s.", "BoltzTraP2, band interpolation and Boltzmann transport (10 atoms, 6 bands, 604 irreducible k-points): 28 s on 4 vCPUs (AMD EPYC).", "Together these used 15 vCPU-minutes."]}}